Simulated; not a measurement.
{"series": "Grain boundaries in Ir (fcc): symmetric tilt about [11-2]", "what_changes": "the tilt angle, which is 0° on (1-10)", "about": "These values are gathered from the members' own records, and the series may have further members that aren't given here. A pair of members is compared in the methods that have both. The methods disagree on it if two put it in opposite orders, each by more than any stated margin, and it's otherwise too close to tell if one is within that margin. Signs are counted likewise. A percentage is null where the mean size is within the margin. Agreement between methods doesn't show that they're right.", "quantities": [{"quantity": "the boundary's energy, in J/m²", "methods_and_checks": ["DFT at 0 K in the DFT code, on the lowest form that a search with potentials found, but for any that was set aside. r²SCAN relaxed it, and PBEsol and RPBE are single points, scaled to their own bulk volumes. The parted faces keep the boundary's repeat, with no larger reconstruction, and may keep part of the boundary. This sort missed its lab check, of clean boundaries in metals. The median of three of our higher-energy boundaries stood for a polycrystal. The energies were measured hot, and ours are at 0 K. Works of separation are unchecked."], "members": [{"member": "23.1°, Σ75 (7-51)[11-2] symmetric tilt boundary", "r²SCAN": 1.757, "PBEsol": 1.886, "RPBE": 1.592}, {"member": "27.5°, Σ53 (6-41)[11-2] symmetric tilt boundary", "r²SCAN": 1.834, "PBEsol": 1.974, "RPBE": 1.661}, {"member": "38.6°, Σ55 (9-52)[11-2] symmetric tilt boundary", "r²SCAN": 1.882, "PBEsol": 2.053, "RPBE": 1.716}, {"member": "44.4°, Σ21 (4-21)[11-2] symmetric tilt boundary", "r²SCAN": 1.758, "PBEsol": 1.926, "RPBE": 1.606}, {"member": "52.2°, Σ31 (7-32)[11-2] symmetric tilt boundary", "r²SCAN": 1.706, "PBEsol": 1.839, "RPBE": 1.555}, {"member": "63.0°, Σ11 (113)[1-10] symmetric tilt boundary", "r²SCAN": 0.604, "PBEsol": 0.658, "RPBE": 0.558}, {"member": "72.6°, Σ77 (8-23)[11-2] symmetric tilt boundary", "r²SCAN": 1.744, "PBEsol": 1.882, "RPBE": 1.589}, {"member": "78.5°, Σ15 (5-12)[11-2] symmetric tilt boundary", "r²SCAN": 1.858, "PBEsol": 2.025, "RPBE": 1.696}, {"member": "85.1°, Σ59 (7-13)[11-2] symmetric tilt boundary", "r²SCAN": 1.906, "PBEsol": 2.097, "RPBE": 1.744}, {"member": "88.8°, Σ49 (9-14)[11-2] symmetric tilt boundary", "note": "With all its atoms free, the cleaved cell's thin grains or its second boundary changed, and r²SCAN's work of separation was 4.66 J/m². So the half of it around that boundary was held, which can leave the work a few per cent high.", "r²SCAN": 1.928, "PBEsol": 2.1, "RPBE": 1.759}, {"member": "101.5°, Σ5 (210)[001] symmetric tilt boundary", "r²SCAN": 1.634, "PBEsol": 1.799, "RPBE": 1.504}, {"member": "117.0°, Σ33 (714)[11-2] symmetric tilt boundary", "r²SCAN": 1.909, "PBEsol": 2.063, "RPBE": 1.731}, {"member": "122.9°, Σ35 (513)[11-2] symmetric tilt boundary", "r²SCAN": 1.643, "PBEsol": 1.777, "RPBE": 1.489}, {"member": "127.8°, Σ93 (825)[11-2] symmetric tilt boundary", "r²SCAN": 1.845, "PBEsol": 2.023, "RPBE": 1.69}, {"member": "135.6°, Σ7 (321)[-111] symmetric tilt boundary", "r²SCAN": 1.521, "PBEsol": 1.681, "RPBE": 1.406}, {"member": "149.6°, Σ29 (423)[11-2] symmetric tilt boundary", "r²SCAN": 1.584, "PBEsol": 1.726, "RPBE": 1.445}, {"member": "156.9°, Σ25 (534)[11-2] symmetric tilt boundary", "r²SCAN": 1.595, "PBEsol": 1.715, "RPBE": 1.448}, {"member": "161.4°, Σ77 (645)[11-2] symmetric tilt boundary", "r²SCAN": 1.589, "PBEsol": 1.7, "RPBE": 1.439}, {"member": "164.5°, Σ55 (756)[11-2] symmetric tilt boundary", "r²SCAN": 1.562, "PBEsol": 1.658, "RPBE": 1.41}, {"member": "180.0°, Σ3 (111)[1-10] symmetric tilt boundary"}]}, {"quantity": "the work of separation, in J/m²", "methods_and_checks": ["DFT at 0 K in the DFT code, on the lowest form that a search with potentials found, but for any that was set aside. r²SCAN relaxed it, and PBEsol and RPBE are single points, scaled to their own bulk volumes. The parted faces keep the boundary's repeat, with no larger reconstruction, and may keep part of the boundary. This sort missed its lab check, of clean boundaries in metals. The median of three of our higher-energy boundaries stood for a polycrystal. The energies were measured hot, and ours are at 0 K. Works of separation are unchecked."], "members": [{"member": "23.1°, Σ75 (7-51)[11-2] symmetric tilt boundary", "r²SCAN": 4.67, "PBEsol": 4.98, "RPBE": 3.8}, {"member": "27.5°, Σ53 (6-41)[11-2] symmetric tilt boundary", "r²SCAN": 4.64, "PBEsol": 4.95, "RPBE": 3.78}, {"member": "38.6°, Σ55 (9-52)[11-2] symmetric tilt boundary", "r²SCAN": 4.58, "PBEsol": 4.85, "RPBE": 3.71}, {"member": "44.4°, Σ21 (4-21)[11-2] symmetric tilt boundary", "r²SCAN": 4.66, "PBEsol": 4.92, "RPBE": 3.78}, {"member": "52.2°, Σ31 (7-32)[11-2] symmetric tilt boundary", "r²SCAN": 4.66, "PBEsol": 4.96, "RPBE": 3.78}, {"member": "63.0°, Σ11 (113)[1-10] symmetric tilt boundary", "r²SCAN": 5.66, "PBEsol": 6.02, "RPBE": 4.7}, {"member": "72.6°, Σ77 (8-23)[11-2] symmetric tilt boundary", "r²SCAN": 4.68, "PBEsol": 4.97, "RPBE": 3.8}, {"member": "78.5°, Σ15 (5-12)[11-2] symmetric tilt boundary", "r²SCAN": 4.63, "PBEsol": 4.9, "RPBE": 3.75}, {"member": "85.1°, Σ59 (7-13)[11-2] symmetric tilt boundary", "r²SCAN": 4.69, "PBEsol": 4.93, "RPBE": 3.8}, {"member": "88.8°, Σ49 (9-14)[11-2] symmetric tilt boundary", "note": "With all its atoms free, the cleaved cell's thin grains or its second boundary changed, and r²SCAN's work of separation was 4.66 J/m². So the half of it around that boundary was held, which can leave the work a few per cent high.", "r²SCAN": 4.68, "PBEsol": 4.94, "RPBE": 3.79}, {"member": "101.5°, Σ5 (210)[001] symmetric tilt boundary", "r²SCAN": 5.07, "PBEsol": 5.34, "RPBE": 4.14}, {"member": "117.0°, Σ33 (714)[11-2] symmetric tilt boundary", "r²SCAN": 4.58, "PBEsol": 4.87, "RPBE": 3.71}, {"member": "122.9°, Σ35 (513)[11-2] symmetric tilt boundary", "r²SCAN": 4.82, "PBEsol": 5.14, "RPBE": 3.95}, {"member": "127.8°, Σ93 (825)[11-2] symmetric tilt boundary", "r²SCAN": 4.59, "PBEsol": 4.84, "RPBE": 3.71}, {"member": "135.6°, Σ7 (321)[-111] symmetric tilt boundary", "r²SCAN": 4.77, "PBEsol": 5.04, "RPBE": 3.86}, {"member": "149.6°, Σ29 (423)[11-2] symmetric tilt boundary", "r²SCAN": 4.34, "PBEsol": 4.6, "RPBE": 3.49}, {"member": "156.9°, Σ25 (534)[11-2] symmetric tilt boundary", "r²SCAN": 4.15, "PBEsol": 4.41, "RPBE": 3.33}, {"member": "161.4°, Σ77 (645)[11-2] symmetric tilt boundary", "r²SCAN": 4.07, "PBEsol": 4.32, "RPBE": 3.26}, {"member": "164.5°, Σ55 (756)[11-2] symmetric tilt boundary", "r²SCAN": 4.01, "PBEsol": 4.27, "RPBE": 3.22}, {"member": "180.0°, Σ3 (111)[1-10] symmetric tilt boundary", "r²SCAN": 4.87, "PBEsol": 5.21, "RPBE": 4.03}], "agreement": {"margin": 0.04, "all methods": {"on_each_member's_sign": {"agree": 20, "disagree": 0}, "on_each_pair's_order": {"agree": 156, "disagree": 0, "too_close_to_tell": 34}}, "PBEsol against r²SCAN": {"on_each_member's_sign": {"agree": 20, "disagree": 0}, "on_each_pair's_order": {"agree": 158, "disagree": 0, "too_close_to_tell": 32}, "mean_difference": 0.282, "mean_absolute_difference_as_percent_of_the_mean_size": 6.1, "mean_absolute_difference_in_changes_between_members_as_percent_of_their_mean_size": 9.8}, "RPBE against r²SCAN": {"on_each_member's_sign": {"agree": 20, "disagree": 0}, "on_each_pair's_order": {"agree": 157, "disagree": 0, "too_close_to_tell": 33}, "mean_difference": -0.871, "mean_absolute_difference_as_percent_of_the_mean_size": 18.8, "mean_absolute_difference_in_changes_between_members_as_percent_of_their_mean_size": 11.6}}}, {"quantity": "the excess volume, in Å³/Å²", "methods_and_checks": ["DFT at 0 K in the DFT code, on the lowest form that a search with potentials found, but for any that was set aside. r²SCAN relaxed it, and PBEsol and RPBE are single points, scaled to their own bulk volumes. The parted faces keep the boundary's repeat, with no larger reconstruction, and may keep part of the boundary. This sort missed its lab check, of clean boundaries in metals. The median of three of our higher-energy boundaries stood for a polycrystal. The energies were measured hot, and ours are at 0 K. Works of separation are unchecked."], "members": [{"member": "23.1°, Σ75 (7-51)[11-2] symmetric tilt boundary", "r²SCAN": 0.35}, {"member": "27.5°, Σ53 (6-41)[11-2] symmetric tilt boundary", "r²SCAN": 0.37}, {"member": "38.6°, Σ55 (9-52)[11-2] symmetric tilt boundary", "r²SCAN": 0.39}, {"member": "44.4°, Σ21 (4-21)[11-2] symmetric tilt boundary", "r²SCAN": 0.35}, {"member": "52.2°, Σ31 (7-32)[11-2] symmetric tilt boundary", "r²SCAN": 0.26}, {"member": "63.0°, Σ11 (113)[1-10] symmetric tilt boundary", "r²SCAN": 0.13}, {"member": "72.6°, Σ77 (8-23)[11-2] symmetric tilt boundary", "r²SCAN": 0.34}, {"member": "78.5°, Σ15 (5-12)[11-2] symmetric tilt boundary", "r²SCAN": 0.4}, {"member": "85.1°, Σ59 (7-13)[11-2] symmetric tilt boundary", "r²SCAN": 0.45}, {"member": "88.8°, Σ49 (9-14)[11-2] symmetric tilt boundary", "note": "With all its atoms free, the cleaved cell's thin grains or its second boundary changed, and r²SCAN's work of separation was 4.66 J/m². So the half of it around that boundary was held, which can leave the work a few per cent high.", "r²SCAN": 0.42}, {"member": "101.5°, Σ5 (210)[001] symmetric tilt boundary", "r²SCAN": 0.4}, {"member": "117.0°, Σ33 (714)[11-2] symmetric tilt boundary", "r²SCAN": 0.41}, {"member": "122.9°, Σ35 (513)[11-2] symmetric tilt boundary", "r²SCAN": 0.37}, {"member": "127.8°, Σ93 (825)[11-2] symmetric tilt boundary", "r²SCAN": 0.36}, {"member": "135.6°, Σ7 (321)[-111] symmetric tilt boundary", "r²SCAN": 0.28}, {"member": "149.6°, Σ29 (423)[11-2] symmetric tilt boundary", "r²SCAN": 0.31}, {"member": "156.9°, Σ25 (534)[11-2] symmetric tilt boundary", "r²SCAN": 0.3}, {"member": "161.4°, Σ77 (645)[11-2] symmetric tilt boundary", "r²SCAN": 0.28}, {"member": "164.5°, Σ55 (756)[11-2] symmetric tilt boundary", "r²SCAN": 0.26}, {"member": "180.0°, Σ3 (111)[1-10] symmetric tilt boundary", "r²SCAN": 0.0}]}]}